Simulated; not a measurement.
{"formula": "Mg5MnSb4", "space_group": "P3m1", "property": "Mössbauer parameters", "of": {"nucleus": "121Sb"}, "method": {"name": "r²SCAN+rVV10", "program": "dft", "known_error": "In our tests its isomer shifts missed 16 measured ones by 0.5 mm/s on average, and its quadrupole couplings missed 83 measured ones of various elements, three of them Sb's, by 10% in the median."}, "notes": ["The parameters are for atoms at rest. Velocities are for the γ ray of 37.13 keV. The coupling is eQVzz, for the ground level's tabulated quadrupole moment Q of −543 mb (Stone, IAEA, INDC(NDS)-0833, 2021). A site's number counts its element's sites in the structure's order.", "The hyperfine field rests on the calculated magnetic order, leaves out its orbital and dipolar parts, and isn't given as a value. At Sb in Pd₂MnSb it was 15% too large (Phys. Rev. C 13, OSTI 7362589).", "The isomer shift is against InSb, from the density at the nucleus by a straight line that is fitted to the measured shifts of 16 sites. In our tests that line put InSb itself at +0.47 mm/s, and not at zero. How well it ranks similar crystals hasn't been tested.", "Spin–orbit coupling is left out, which can move the gradients at and beside Sb. In our tests it moved some heavy elements' by next to nothing, and Bi's in Bi₂Se₃ by over half.", "The gradients are those of the magnetic state, whose order, uneven filling of the orbitals or slight distortion can give a site a gradient or an asymmetry that the structure's symmetry forbids.", "The remaining notes are on the crystal's structure and ground state.", "A non-collinear magnetic order, of which none was calculated, may be lower.", "Without a U, the gap in r²SCAN+rVV10 of a compound with moments on an open d shell can be several times too narrow.", "With spin–orbit coupling a gap in r²SCAN+rVV10 is usually too narrow, so it needn't be nearer the real one than the gap without.", "r²SCAN+rVV10 can choose the wrong magnetic order, or give one to a crystal that really has none."], "caution": "The crystal's structure or ground state is in some doubt; see the notes after the results.", "structure": {"cell": {"a": 4.518, "c": 14.376}, "sites": [["Mg", "1a", 0, 0, 0], ["Mg", "1a", 0, 0, 0.4973], ["Mg", "1b", "1/3", "2/3", 0.1856], ["Mg", "1b", "1/3", "2/3", 0.6814], ["Mg", "1c", "2/3", "1/3", 0.8667], ["Mn", "1c", "2/3", "1/3", 0.3681], ["Sb", "1a", 0, 0, 0.2998], ["Sb", "1a", 0, 0, 0.796], ["Sb", "1c", "2/3", "1/3", 0.0708], ["Sb", "1c", "2/3", "1/3", 0.5664]], "relaxed_in": "r²SCAN+rVV10", "starting_structure": "a calculated one from the Alexandria database"}, "values": {"sites": {"Sb1": {"isomer_shift_mm_per_s": 1.34, "quadrupole_coupling_mm_per_s": -0.47, "Vzz_1e21_V_per_m2": 1.08, "asymmetry": 0.01, "Vzz_axis": "at 69° to its shortest bond (to Mn)", "contact_hyperfine_field_T": null}, "Sb2": {"isomer_shift_mm_per_s": 1.29, "quadrupole_coupling_mm_per_s": -2.1, "Vzz_1e21_V_per_m2": 4.79, "asymmetry": 0.05, "Vzz_axis": "along c (towards a neighbouring Mg)", "contact_hyperfine_field_T": null}, "Sb3": {"isomer_shift_mm_per_s": 1.26, "quadrupole_coupling_mm_per_s": -2.02, "Vzz_1e21_V_per_m2": 4.6, "asymmetry": 0.0, "Vzz_axis": "along c (towards a neighbouring Mg)", "contact_hyperfine_field_T": null}, "Sb4": {"isomer_shift_mm_per_s": 1.33, "quadrupole_coupling_mm_per_s": -1.59, "Vzz_1e21_V_per_m2": 3.63, "asymmetry": 0.04, "Vzz_axis": "along c (towards a neighbouring Mn)", "contact_hyperfine_field_T": null}}, "mean_isomer_shift_mm_per_s": 1.31}, "ground_state": {"method": "r²SCAN+rVV10", "program": "dft", "energy_above_hull_meV_per_atom": 27, "magnetic_order": "antiferromagnetic"}, "notes_on_the_results": {"notes": ["At Sb1 the calculation gives a contact hyperfine field of size 7.0 T.", "At Sb2 the calculation gives a contact hyperfine field of size 1.2 T.", "At Sb3 the calculation gives a contact hyperfine field of size 3.3 T.", "At Sb4 the calculation gives a contact hyperfine field of size 3.6 T.", "By Löwdin's projections, Sb2's valence shell holds 1.81 s and 4.95 p electrons, of which the p orbital along the axis of Vzz holds 1.62 electrons, and the two across it 1.67 each on average; Sb3's valence shell holds 1.81 s and 4.95 p electrons, of which the p orbital along the axis of Vzz holds 1.61 electrons, and the two across it 1.67 each on average; Sb4's valence shell holds 1.80 s and 4.88 p electrons, of which the p orbital along the axis of Vzz holds 1.58 electrons, and the two across it 1.65 each on average. These counts move charge from anions to cations, so they compare only between sites with like neighbours, and to about 0.03 electron. In our tests an imbalance of under 0.2 electron followed the gradient poorly. In a few test crystals an s electron was worth about −19 mm/s of shift, and a p electron +1.", "The remaining notes are on the crystal's structure and ground state.", "In its magnetic order, a distortion shifts atoms by up to 0.02 Å, which is averaged out in the structure that is given."]}, "run_times": {"this_property": ["r²SCAN+rVV10 single point with electric field gradients (20 atoms, 80 k-points, spin-polarised): 53 s on 16 vCPUs (AMD EPYC).", "r²SCAN+rVV10 single point (20 atoms, 80 k-points, spin-polarised): 67 s on 16 vCPUs (AMD EPYC).", "Together these used 32 vCPU-minutes."]}}